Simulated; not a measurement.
{"formula": "Rb3Mg2SnCl9", "space_group": "P-3m1", "property": "orbital make-up of the electronic states", "method": {"name": "r²SCAN+rVV10, with Löwdin's projections of the states", "program": "our DFT code", "known_error": "In our tests on 61 crystals, our DFT code and VASP agreed within 0.05 eV on a centre and 1 point on a share nine times in ten, but another choice of orbitals often changes a share by 10 to 60% of itself, and typically moves a centre by 0.1 eV, or by 0.3 for an early metal's d and 0.7 for a metal's p."}, "notes": ["Our DFT code projects the states on free atoms' orbitals, made orthogonal by Löwdin's method, and our own script averages over energy, so counts and shares are approximate.", "A shell's centre is the mean energy of the middle 80% of its filled states, over all its element's atoms, and its marks are the means around their 10% and 90% points. Its count includes its share of the bonds, so a formally empty shell has one too.", "Energies are from the valence-band top, and states are counted down to −17 eV. A shell may have gaps between its marks, so its centre is a mean and needn't be a level. Weight in a distant band can pull a mark far out, and the centre too.", "The shares of the highest filled and the lowest empty state are means over any states that are degenerate with them. Those within 0.3 eV can differ, since a flatter band nearby can outweigh that state.", "The rest of the states lies in shells that aren't named, such as most elements' outer s, or in no orbital, as between the atoms. At the lowest empty state it is so large that the named shells are a poor description. Most metals' empty p shells aren't projected on, so their neighbours' counts and shares take in part of that weight.", "These states are calculated without spin–orbit coupling, which would split Rb 4p and Sn 5p.", "The remaining notes are on the crystal's structure and ground state.", "The gap of a halide in r²SCAN+rVV10 is typically 25 to 35% too narrow, by our tests."], "values": {"filled_shells": {"Rb 4p": {"electrons_per_atom": 6.0, "centre_eV": -10.07, "lower_mark_eV": -10.2, "upper_mark_eV": -9.9}, "Sn 5s": {"electrons_per_atom": 1.9, "centre_eV": -4.27, "lower_mark_eV": -8.3, "upper_mark_eV": -0.1}, "Sn 5p": {"electrons_per_atom": 1.3, "centre_eV": null, "lower_mark_eV": null, "upper_mark_eV": -2.9}, "Cl 3p": {"electrons_per_atom": 5.7, "centre_eV": -2.66, "lower_mark_eV": -4.3, "upper_mark_eV": -1.7}}, "shares_within_0.3_eV_of_the_valence_band_top_percent": {"Cl 3p": 58, "Sn 5s": 37, "the rest": 5}, "shares_within_0.3_eV_of_the_conduction_band_bottom_percent": {"Sn 5p": 57, "Cl 3p": 7, "the rest": 36}, "shares_of_the_highest_filled_state_percent": {"Cl 3p": 59, "Sn 5s": 38, "the rest": 4}, "shares_of_the_lowest_empty_state_percent": {"Sn 5p": 55, "Cl 3p": 3, "the rest": 43}}, "structure": {"cell": {"a": 7.248, "c": 8.997}, "sites": [["Rb", "1a", 0, 0, 0], ["Rb", "2d", "1/3", "2/3", 0.3273], ["Mg", "2d", "1/3", "2/3", 0.8475], ["Sn", "1b", 0, 0, 0.5], ["Cl", "3e", 0.5, 0, 0], ["Cl", "6i", 0.1748, 0.8252, 0.6842]], "relaxed_in": "r²SCAN+rVV10", "starting_structure": "a calculated one from the Alexandria database"}, "ground_state": {"method": "r²SCAN+rVV10", "program": "our DFT code", "energy_above_hull_meV_per_atom": 33, "magnetic_order": "none"}, "notes_on_the_results": {"notes": ["Part of Sn 5p lies far down, among the s bands, which pull its lower mark down to −14.9 eV, and can pull its centre too, which comes out at −6.10 eV, so neither is given as a value.", "The highest energy at which Rb 4p holds most of the states is −9.93 eV, and the next band begins 2.80 eV above that."]}, "run_times": {"this_property": ["Our DFT code, r²SCAN+rVV10 single point with density of states (15 atoms, 48 k-points, 567-point k-mesh for the density of states): 24 s on 16 vCPUs (Intel Xeon)."]}}